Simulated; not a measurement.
{"formula": "Er3Au3Sb4", "space_group": "I-43d", "property": "band gap under pressure", "method": {"name": "r²SCAN, from cells of slightly less and more volume with the shape and atoms relaxed, at 0 K", "program": "our DFT code", "known_error": "In our tests of r²SCAN on nine mostly stiff crystals without moments, the gap's dE/d ln V was on average 1.0 eV from the measured one and its dE/dP 7 meV per GPa, though a soft crystal's error per GPa can be many times that; none of those tests used our PAW files with 4f in the core."}, "notes": ["With 4f held in the core, the band edges are those of the other electrons, and the real crystal may have a 4f level between them.", "The slopes leave out spin–orbit coupling, which can change them.", "The remaining notes are on the crystal's structure and ground state.", "Er is calculated as trivalent, with its 4f electrons held in the core, so their moment and levels are left out. Its PAW file is pslibrary's, regenerated with an added f projector that was set by agreement with VASP.", "With spin–orbit coupling a gap in r²SCAN is usually too narrow, so it needn't be nearer the real one than the gap without.", "The ground state's values with spin–orbit coupling are our DFT code's without it, plus the changes that VASP finds in r²SCAN, since our DFT code can't add it with our PAW files that hold 4f electrons in the core."], "caution": "Some of these results are doubtful; see the notes after them.", "values": {"gap_slope_with_pressure_meV_per_GPa": -3.3, "gap_slope_with_log_volume_eV": 0.3, "least_direct_gap_slope_with_log_volume_eV": -1.21, "hydrostatic_bulk_modulus_GPa": 89.9}, "structure": {"cell": {"a": 9.832}, "sites": [["Er", "12a", 0.375, 0, 0.25], ["Au", "12b", 0.875, 0, 0.25], ["Sb", "16c", 0.0881, 0.0881, 0.0881]], "relaxed_in": "r²SCAN", "starting_structure": "a calculated one from the Materials Project"}, "ground_state": {"method": "r²SCAN", "program": "our DFT code", "energy_above_hull_meV_per_atom": 0, "band_gap_eV": 0.79, "band_gap_with_spin_orbit_eV": 0.68, "magnetic_order_without_4f_moments": "none"}, "notes_on_the_results": {"notes": ["With 2% less and more volume (steps of 0.02 in ln V), and the shape and atoms relaxed, the pressure changes by +1.89 and −1.71 GPa, which is a bulk modulus of 89.9 GPa.", "The r²SCAN gap changes by −6 meV when squeezed and by +6 meV when stretched, so dE/d ln V is 0.30 eV and dE/dP is −3.3 meV per GPa.", "The least direct gap changes by +24 meV when squeezed and by −24 meV when stretched, so its dE/d ln V is −1.21 eV and its dE/dP is 13.4 meV per GPa.", "A slope of under 1 eV in the volume is within the method's error, so even its sign is unsure.", "The remaining notes are on the crystal's structure and ground state.", "The ground state's band edges weren't searched for again with spin–orbit coupling, so its gap with that may be too wide.", "Without spin–orbit coupling, a narrow gap in r²SCAN of a compound of Sb, Te, Hg or Tl can be too wide as well as too narrow."]}, "run_times": {"this_property": ["Our DFT code, r²SCAN relaxation in a fixed cell, 3 runs (20 atoms, 5×5×5 k-mesh): from 18 s (1 step) to 23 s (2 steps) on 16 vCPUs (AMD EPYC), summing to 63 s.", "Our DFT code, r²SCAN single point with band energies, 3 runs (20 atoms, 4×4×4 k-mesh, bands at 10 k-points): 30 to 32 s each on 4 vCPUs (AMD EPYC), summing to 94 s.", "Together these used 23 vCPU-minutes."]}}